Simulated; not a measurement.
{"formula": "MnAg3Au4", "space_group": "I4/mmm", "property": "relaxed structure and formation energy", "method": {"name": "r²SCAN", "program": "dft", "known_error": "On magnetic metals in our tests, it missed measured formation enthalpies by 0.08 eV per atom and volumes by 2% on average. Its competing phases and elements may have used any of our builds. Put on one zero, their energies agreed within 0.13 meV per atom in nine of ten, but about one magnetic run in fifty ended in another state."}, "notes": ["A learned potential took the relaxation's first steps, and DFT finished it. No distortion of lower symmetry was looked for, except any that an order of spins or orbitals brings, so the crystal may be unstable against one.", "The values with spin–orbit coupling rest on a further run, with no atom moved and the spins started along c. All the others leave it out.", "The hull is built from a list of measured and predicted phases of these elements, in the same method. Most of those were relaxed by a learned potential and then loosely by DFT, which in a few left the potential's cell as it was.", "In our tests the cohesive energies of 22 transition metals missed by 0.4 eV per atom on average, and a compound carries its elements' errors in proportion.", "The states at the Fermi level are averaged over about 0.1 eV.", "A label such as Ag1 counts that element's sites, in the structure's order.", "The formation energy is relative to antiferromagnetic δ-Mn (lower in r²SCAN than its usual form), fcc Ag and fcc Au.", "Our list of phases has no other structure of this formula, so none was compared.", "r²SCAN can give a metal moments that are too large, or that the real one lacks, and can choose the wrong order."], "structure": {"cell": {"a": 4.117, "c": 16.193}, "sites": [["Mn", "2a", 0, 0, 0], ["Ag", "2b", 0, 0, 0.5], ["Ag", "4e", 0, 0, 0.2511], ["Au", "8g", 0, 0.5, 0.1215]], "relaxed_in": "r²SCAN", "before_relaxation": {"source": "a calculated one from the Alexandria database", "space_group": "I4/mmm", "cell": {"a": 4.207, "c": 15.911}, "sites": [["Mn", "2a", 0, 0, 0], ["Ag", "2b", 0, 0, 0.5], ["Ag", "4e", 0, 0, 0.251], ["Au", "8g", 0, 0.5, 0.121]]}}, "values": {"formation_energy_eV_per_atom": -0.134, "energy_above_hull_meV_per_atom": 23, "cohesive_energy_eV_per_atom": 3.32, "band_gap_eV": 0.0, "states_at_fermi_level_per_eV_per_atom": 0.28, "unenhanced_sommerfeld_coefficient_mJ_per_K2_per_mol_of_atoms": 0.66, "density_g_per_cm3": 14.12, "volume_Å3_per_atom": 17.15, "magnetic_order": "ferromagnetic", "kind_of_order_is_decided_in_this_method": true, "net_moment_μB_per_formula_unit": 4.46, "formation_energy_with_spin_orbit_eV_per_atom": -0.137, "band_gap_with_spin_orbit_eV": 0.0, "states_at_fermi_level_with_spin_orbit_per_eV_per_atom": 0.29, "dimensions_of_bonding": 3, "is_polar": false, "nearest_neighbours_Å": {"Ag–Au": 2.85, "Mn–Au": 2.85, "Ag–Ag": 2.91}, "neighbours": {"Mn": "8 Au at 2.85 Å and 4 Ag at 2.91 Å [cuboctahedron]", "Ag1": "8 Au at 2.85 Å and 4 Mn at 2.91 Å [cuboctahedron]", "Ag2": "4 Ag at 2.91 Å and 8 Au (4 at 2.91 and 4 at 2.94 Å) [cuboctahedron]", "Au": "2 Mn at 2.85 Å, 6 Ag (2 at 2.85, 2 at 2.91 and 2 at 2.94 Å) and 4 Au at 2.91 Å [cuboctahedron]"}, "lowest_mixture_of_other_formulas": [{"formula": "Ag4Au3", "space_group": "Immm", "share_of_atoms": 0.525, "formation_energy_eV_per_atom": -0.074, "structure_is_from": "Alexandria"}, {"formula": "MnAu2", "space_group": "I4/mmm", "share_of_atoms": 0.375, "formation_energy_eV_per_atom": -0.299, "structure_is_from": "the Materials Project"}, {"formula": "Ag3Au", "space_group": "Pm-3m", "share_of_atoms": 0.1, "formation_energy_eV_per_atom": -0.059, "structure_is_from": "the Materials Project"}], "energy_above_that_mixture_meV_per_atom": 23}, "run_times": {"relaxation_and_ground_state": ["The learned potential PET-OMat, first guess at the structure, which DFT may not use (8 atoms): 12 s on 4 vCPUs (Intel Xeon).", "r²SCAN single point, 7 runs (8 atoms, spin-polarised): from 10 s (64 k-points) to 31 s (800 k-points) on 4 vCPUs (AMD EPYC), summing to 2.5 min.", "r²SCAN single point, 5 runs (spin-polarised): from 12 s (16 atoms, 196 k-points, light settings) to 51 s (32 atoms, 128 k-points, light settings) on 16 vCPUs (AMD EPYC), summing to 2.5 min.", "r²SCAN relaxation, 3 runs (spin-polarised): from 15 s (8 atoms, 400 k-points, 5 steps) to 73 s (16 atoms, 400 k-points, 5 steps) on 16 vCPUs (AMD EPYC), summing to 1.8 min.", "r²SCAN single point (16 atoms, 405 k-points, spin-polarised): 2.2 min on 32 vCPUs (AMD EPYC).", "r²SCAN relaxation (16 atoms, 405 k-points, spin-polarised, 5 steps): 7.7 min on 32 vCPUs (AMD EPYC).", "r²SCAN single point with band energies (8 atoms, 800 k-points, bands at 157 k-points, spin-polarised): 20 s on 16 vCPUs (AMD EPYC).", "r²SCAN single point with density of states (8 atoms, 147 k-points, 1,176-point k-mesh for the density of states, spin-polarised): 13 s on 16 vCPUs (AMD EPYC).", "r²SCAN+SOC single point with density of states (8 atoms, 147 k-points, 1,176-point k-mesh for the density of states): 25 s on 16 vCPUs (AMD EPYC).", "Together these used 6.9 vCPU-hours."]}}